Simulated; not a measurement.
{"formula": "YTi2Rh4Al", "space_group": "R-3m", "property": "orbital make-up of the electronic states", "method": {"name": "r²SCAN, with Löwdin's projections of the states", "program": "our DFT code", "known_error": "In our tests on 61 crystals, our DFT code and VASP agreed within 0.05 eV on a centre and 1 point on a share nine times in ten, but another choice of orbitals often changes a share by 10 to 60% of itself, and typically moves a centre by 0.1 eV, or by 0.3 for an early metal's d and 0.7 for a metal's p."}, "notes": ["Our DFT code projects the states on free atoms' orbitals, made orthogonal by Löwdin's method, and our own script averages over energy, so counts and shares are approximate.", "A shell's centre is the mean energy of the middle 80% of its filled states, over all its element's atoms, and its marks are the means around their 10% and 90% points. Its count includes its share of the bonds, so a formally empty shell has one too.", "Energies are from the Fermi level, and states are counted down to −12 eV, or −17 for Y 4d, Ti 3d and Al 3p. A shell may have gaps between its marks, so its centre is a mean and needn't be a level. Weight in a distant band can pull a mark far out, and the centre too.", "Densities of states are of both spins, and are converged to about 5%, except beside narrow peaks and in dips. Those at the Fermi level are averaged over about 0.1 eV, so beside a steep edge they take in its tail.", "The rest of the states lies in shells that aren't named, such as most elements' outer s, or in no orbital, as between the atoms. Most metals' empty p shells aren't projected on, so their neighbours' counts and shares take in part of that weight.", "The d shell of Y is wide enough to take in part of the neighbours' states, so its weight in the filled states and at the Fermi level can be too high."], "structure": {"cell": {"a": 4.327, "c": 23.733}, "sites": [["Y", "3a", 0, 0, 0], ["Ti", "6c", 0, 0, 0.2405], ["Rh", "6c", 0, 0, 0.1305], ["Rh", "6c", 0, 0, 0.3949], ["Al", "3b", 0, 0, 0.5]], "relaxed_in": "r²SCAN", "starting_structure": "a calculated one from the Alexandria database"}, "values": {"filled_shells": {"Y 4d": {"electrons_per_atom": 2.1, "centre_eV": -2.37, "lower_mark_eV": -4.3, "upper_mark_eV": -0.2}, "Ti 3d": {"electrons_per_atom": 2.7, "centre_eV": -2.5, "lower_mark_eV": -4.6, "upper_mark_eV": -0.2}, "Rh 4d": {"electrons_per_atom": 8.4, "centre_eV": -3.03, "lower_mark_eV": -4.6, "upper_mark_eV": -1.5}, "Al 3p": {"electrons_per_atom": 2.2, "centre_eV": -3.97, "lower_mark_eV": -5.6, "upper_mark_eV": -0.8}}, "states_at_the_fermi_level_per_eV_per_atom": 1.08, "mean_states_per_eV_per_atom_in_ranges_from_the_fermi_level": {"−1.5 to 0 eV": 0.54, "−0.3 to 0 eV": 0.85, "0 to 0.3 eV": 0.77, "0 to 1.5 eV": 0.84}, "shares_at_the_fermi_level_percent": {"Ti 3d": 40, "Rh 4d": 26, "Y 4d": 13, "Al 3p": 6, "the rest": 15}, "states_at_the_fermi_level_per_eV_per_atom_of_its_element": {"Y 4d": 1.14, "Ti 3d": 1.73, "Rh 4d": 0.55, "Al 3p": 0.5}}, "ground_state": {"method": "r²SCAN", "program": "our DFT code", "energy_above_hull_meV_per_atom": 92, "magnetic_order": "none"}, "notes_on_the_results": {"notes": ["Within 1.5 eV of the Fermi level the density of states, per eV and atom and averaged over about 0.1 eV, is highest (1.88) at the upper end of that range. Within 1.5 eV of the Fermi level it is lowest (0.35) at −0.80 eV."]}, "run_times": {"this_property": ["Our DFT code, r²SCAN single point with density of states (8 atoms, 10×10×10 k-mesh, 18×18×18 k-mesh for the density of states): 34 s on 16 vCPUs (AMD EPYC)."]}}